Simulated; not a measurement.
{"material": "amorphous SiO₂/largely crystalline HfO₂ with an oxide layer of 75% V and 25% Sr", "family": "dipole layers between amorphous silica and largely crystalline hafnia", "design": {"dopant": "V", "codopant": "Sr", "share": 25}, "added_cations_1e14_per_cm2": {"Sr": 1.81, "V": 5.44}, "method": "Learned potentials made this structure. NEP89 quenched the two films, and PET-MAD relaxed them, and then, with every mass set to 25 u, melted the middle of the stack at 5000 K, held it at 3200 K for 4.5 ps, cooled it to 1400 K in 9 ps and then to 100 K, and relaxed it. r²SCAN at 500 eV (PAW, Γ point, dipole correction) then relaxed it for up to 12 steps, towards 0.12 eV/Å. Atoms tagged 0 stayed where the potentials put them, and those tagged 2 moved as one body. The undoped stacks' and crystalline oxides' values were calculated beforehand in the DFT code, with the same PAW files. A threshold shift is the vacuum step of a blank, which is the same stack with a layer of HfO₂, less this stack's.", "check_against_measurements": "This method missed its check: for six elements, differences between mean shifts were 0.32 V off, where 0.25 was allowed and predicting no change gives 0.44. That supports a large change's direction, and not its size. The other quantities are unchecked. Measured with Sr alone, in other stacks: the most negative of five caps of unknown dose (Kirsch et al., Applied Physics Letters, 2008), whose shifts were 0.25 to 0.6 V in size (Sivasubramani et al., VLSI Symposium 2007). No measured shift was compared for V.", "limits": "There is no silicon channel, gate metal or fixed charge, and the layer was put at the interface by hand. The potentials have no explicit long-range electrostatics. PET-MAD's energies favour large dipoles more than r²SCAN's do, so it probably exaggerates differences between layers. The slab's free faces can set its gap. The melt's height is fixed by an assumed volume for each oxide, which the added thickness mostly repeats.", "note": "This is one small glass. Its step scatters from glass to glass by 0.6 to 1.2 V, depending on the layer, so only the mean of many is a prediction. A state's shares are as the DFT code divides it among the atoms, and another division would give other shares.", "zero_of_the_shifts": "The blank only adds HfO₂ to HfO₂, which should shift nothing, yet its vacuum step lies 0.26 ± 0.05 V from that of the stack with no layer, for an unknown cause. So the zero of these shifts is unsure by about that much, and those from the blank were mostly more negative than the measured ones.", "threshold_shift_of_all_cells_V": {"mean": -0.378, "standard_error": 0.071, "cells": 126, "mean_from_the_stack_with_no_layer": -0.111}, "r2SCAN": {"vacuum_step_hafnia_less_silica_eV": -1.823, "slab_gap_eV": 1.455, "highest_filled_state_shares": {"O": 0.94, "Si": 0.04, "Hf": 0.0, "V": 0.0, "Sr": 0.02}, "lowest_empty_state_shares": {"O": 0.25, "Si": 0.0, "Hf": 0.03, "V": 0.71, "Sr": 0.0}, "threshold_shift_V": 0.23, "largest_force_left_eV_per_angstrom": 0.548, "dopants": {"Sr": {"effective_coordination_number": 6.01, "oxygen_bond_angstrom": 2.603, "share_of_its_oxygens_on_Si": 0.33, "share_of_its_oxygens_on_Hf": 0.42}, "V": {"effective_coordination_number": 4.24, "oxygen_bond_angstrom": 1.753, "share_of_its_oxygens_on_Si": 0.04, "share_of_its_oxygens_on_Hf": 0.73}}, "Si_O_Si_bridges": 46, "oxygens_on_one_Si": 4, "O_O_bonds": 0}, "structure_from_the_learned_potentials": {"cell_angstrom": [10.5, 10.5, 30.0], "elements": "O O O Si O O Si O O Si Si Si O O Si Si O Si O Si O Si Si Si O O Si O Si O O O Si Si O O Si O O Si O O Si O O O O O O O O O O Si O Si Si O O Si O O O O O O O O Si O O O O O O O Hf Hf Hf Hf Hf Hf O Hf O Hf O O O O Hf O Hf O O O Hf O O Hf O O O O O O Hf Hf O O O O Hf Hf O O O O O O O O O O Hf O O O O O Hf Hf Hf Hf O Hf O Hf O O O O O Hf O O O O O V V O O O V O V Sr O O O O V O O O V O Sr", "tags": "1001000010000011101111011111001000101000010000101111001100011000011101012112222121111112122211222211221111112121212121112122212122112222121212211111111111111111111111111", "positions_angstrom": [[0.688, 0.37, 12.739], [1.394, 6.51, 7.566], [8.62, 4.161, 5.308], [0.829, 6.744, 11.267], [8.257, 10.079, 8.848], [5.277, 7.773, 5.78], [3.845, 8.242, 6.348], [9.301, 0.424, 6.746], [4.95, 8.545, 10.101], [4.896, 7.31, 9.058], [1.675, 0.043, 8.934], [8.517, 4.153, 8.436], [9.757, 8.275, 7.48], [2.667, 0.768, 7.897], [8.186, 9.924, 10.475], [7.084, 2.359, 11.169], [5.776, 2.293, 12.168], [6.628, 7.547, 6.634], [4.416, 5.954, 9.744], [2.687, 2.044, 14.37], [4.1, 2.296, 10.184], [0.692, 9.778, 11.555], [4.367, 3.67, 6.351], [5.653, 8.519, 11.59], [9.729, 9.747, 10.876], [10.316, 5.548, 11.841], [9.472, 4.176, 11.412], [0.898, 8.214, 12.02], [2.022, 5.938, 6.183], [6.277, 7.185, 8.201], [7.277, 8.718, 11.084], [3.202, 4.806, 6.216], [3.911, 0.792, 6.886], [8.727, 9.536, 7.397], [6.547, 2.669, 9.654], [3.847, 7.892, 7.952], [10.417, 1.751, 13.211], [3.892, 2.138, 5.928], [4.679, 3.568, 7.94], [0.535, 7.675, 8.286], [0.061, 2.708, 6.477], [10.435, 2.951, 12.019], [7.195, 4.681, 5.978], [7.486, 8.92, 6.566], [1.434, 8.998, 8.53], [0.747, 5.16, 5.466], [9.022, 1.417, 13.832], [3.81, 9.864, 6.105], [0.271, 7.039, 9.761], [7.693, 0.852, 11.148], [2.792, 5.059, 17.881], [3.241, 2.403, 12.891], [7.202, 4.192, 7.516], [10.064, 4.243, 6.128], [9.716, 6.833, 14.899], [4.003, 5.961, 11.333], [5.148, 2.332, 8.869], [7.341, 6.294, 5.917], [0.371, 0.977, 8.732], [4.286, 2.848, 11.731], [1.853, 10.374, 10.541], [2.702, 7.331, 5.594], [9.688, 4.899, 7.579], [8.979, 2.593, 8.553], [5.714, 4.137, 5.5], [2.387, 6.23, 11.391], [4.292, 4.456, 11.827], [8.888, 4.667, 9.93], [9.943, 1.676, 7.601], [5.039, 7.003, 12.062], [5.21, 1.019, 7.882], [5.4, 9.611, 12.669], [9.96, 0.874, 24.692], [2.22, 2.435, 18.343], [3.072, 1.934, 20.806], [1.21, 3.267, 22.676], [2.963, 4.684, 23.157], [1.21, 2.021, 24.264], [8.216, 7.266, 24.267], [7.982, 3.279, 20.448], [6.462, 4.685, 23.156], [0.576, 2.746, 16.961], [1.398, 6.412, 19.389], [8.253, 8.43, 20.589], [8.074, 4.826, 16.043], [2.745, 0.454, 19.326], [3.105, 7.157, 20.869], [8.222, 8.515, 22.684], [10.01, 9.596, 21.075], [1.212, 5.794, 22.877], [9.963, 9.93, 23.17], [1.214, 8.516, 22.684], [1.3, 3.058, 20.423], [6.703, 7.319, 17.344], [9.966, 8.562, 24.646], [2.962, 8.564, 24.64], [8.212, 2.019, 24.262], [2.96, 3.317, 24.632], [0.811, 1.157, 20.184], [6.248, 5.836, 18.627], [9.961, 3.315, 24.637], [4.711, 0.546, 22.873], [6.578, 7.264, 20.195], [7.229, 2.562, 18.495], [6.585, 9.737, 20.919], [0.396, 4.508, 16.023], [4.754, 8.38, 20.523], [4.005, 3.448, 17.455], [4.713, 5.798, 22.869], [4.713, 1.957, 18.761], [6.459, 3.316, 24.628], [2.811, 4.51, 20.848], [2.96, 9.932, 23.166], [4.726, 3.086, 20.645], [2.966, 6.122, 24.685], [5.794, 4.4, 17.145], [8.214, 0.542, 22.878], [6.374, 1.933, 20.855], [10.435, 0.771, 17.728], [1.257, 9.417, 19.05], [2.961, 0.876, 24.688], [9.782, 7.079, 20.588], [1.209, 0.544, 22.879], [4.709, 3.272, 22.673], [6.461, 9.933, 23.165], [6.442, 4.433, 21.074], [6.463, 6.122, 24.684], [9.941, 4.178, 20.977], [8.217, 3.267, 22.676], [8.214, 5.795, 22.873], [9.998, 5.595, 19.238], [6.322, 0.684, 19.242], [4.71, 2.022, 24.258], [4.715, 7.268, 24.263], [9.962, 6.12, 24.689], [9.963, 4.682, 23.161], [9.091, 2.584, 16.63], [1.213, 7.267, 24.268], [3.136, 2.904, 15.699], [6.464, 8.564, 24.637], [2.883, 9.646, 21.044], [4.713, 8.52, 22.681], [6.459, 0.875, 24.686], [1.254, 8.193, 20.607], [4.668, 4.592, 19.299], [1.038, 2.195, 14.451], [6.684, 10.186, 17.512], [1.866, 8.82, 15.696], [6.576, 2.232, 15.827], [3.144, 5.843, 19.418], [9.968, 0.225, 19.308], [8.005, 3.505, 11.848], [4.627, 9.949, 19.286], [7.534, 9.018, 15.35], [9.59, 5.66, 16.009], [4.762, 8.896, 15.887], [6.401, 8.813, 16.527], [9.994, 8.904, 16.398], [9.746, 6.603, 17.515], [8.878, 9.332, 18.869], [8.049, 4.979, 19.123], [3.01, 0.123, 17.263], [3.185, 9.766, 15.846], [8.759, 1.287, 19.917], [4.399, 6.999, 18.866], [0.193, 3.738, 18.702], [7.479, 3.171, 16.789], [3.19, 0.513, 14.602], [6.818, 0.56, 13.877]]}, "structure_after_r2SCAN": {"cell_angstrom": [10.5, 10.5, 30.0], "elements": "O O O Si O O Si O O Si Si Si O O Si Si O Si O Si O Si Si Si O O Si O Si O O O Si Si O O Si O O Si O O Si O O O O O O O O O O Si O Si Si O O Si O O O O O O O O Si O O O O O O O Hf Hf Hf Hf Hf Hf O Hf O Hf O O O O Hf O Hf O O O Hf O O Hf O O O O O O Hf Hf O O O O Hf Hf O O O O O O O O O O Hf O O O O O Hf Hf Hf Hf O Hf O Hf O O O O O Hf O O O O O V V O O O V O V Sr O O O O V O O O V O Sr", "tags": "1001000010000011101111011111001000101000010000101111001100011000011101012112222121111112122211222211221111112121212121112122212122112222121212211111111111111111111111111", "positions_angstrom": [[0.398, 0.311, 12.707], [1.394, 6.51, 7.566], [8.62, 4.161, 5.308], [0.818, 6.703, 11.25], [8.257, 10.079, 8.848], [5.277, 7.773, 5.78], [3.845, 8.242, 6.348], [9.301, 0.424, 6.746], [4.936, 8.551, 10.094], [4.896, 7.31, 9.058], [1.675, 0.043, 8.934], [8.517, 4.153, 8.436], [9.757, 8.275, 7.48], [2.667, 0.768, 7.897], [8.161, 9.912, 10.464], [7.06, 2.346, 11.174], [5.718, 2.244, 12.12], [6.628, 7.547, 6.634], [4.414, 5.962, 9.758], [2.669, 2.074, 14.039], [4.071, 2.287, 10.1], [0.626, 9.724, 11.516], [4.367, 3.67, 6.351], [5.598, 8.536, 11.595], [9.694, 9.621, 10.801], [10.308, 5.494, 11.806], [9.408, 4.175, 11.376], [0.87, 8.177, 11.995], [2.022, 5.938, 6.183], [6.277, 7.185, 8.201], [7.227, 8.759, 11.122], [3.202, 4.806, 6.216], [3.911, 0.792, 6.886], [8.727, 9.536, 7.397], [6.552, 2.618, 9.653], [3.847, 7.892, 7.952], [10.367, 1.805, 13.133], [3.892, 2.138, 5.928], [4.679, 3.568, 7.94], [0.535, 7.675, 8.286], [0.061, 2.708, 6.477], [10.325, 2.877, 11.868], [7.195, 4.681, 5.978], [7.486, 8.92, 6.566], [1.434, 8.998, 8.53], [0.747, 5.16, 5.466], [9.132, 1.732, 14.173], [3.81, 9.864, 6.105], [0.268, 7.011, 9.75], [7.761, 0.862, 11.224], [2.039, 5.22, 17.18], [3.025, 2.27, 12.484], [7.202, 4.192, 7.516], [10.064, 4.243, 6.128], [9.124, 6.819, 14.151], [3.992, 5.947, 11.342], [5.148, 2.332, 8.869], [7.341, 6.294, 5.917], [0.371, 0.977, 8.732], [4.252, 2.834, 11.623], [1.8, 10.371, 10.561], [2.702, 7.331, 5.594], [9.688, 4.899, 7.579], [8.979, 2.593, 8.553], [5.714, 4.137, 5.5], [2.372, 6.19, 11.399], [4.307, 4.433, 11.814], [8.802, 4.682, 9.931], [9.943, 1.676, 7.601], [4.991, 7.025, 12.073], [5.21, 1.019, 7.882], [5.289, 9.672, 12.621], [9.086, 0.988, 24.015], [1.535, 2.3, 17.051], [2.19, 2.084, 20.062], [0.337, 3.381, 21.999], [2.09, 4.798, 22.48], [0.337, 2.135, 23.587], [7.343, 7.38, 23.59], [7.174, 3.285, 19.784], [5.589, 4.799, 22.48], [-0.336, 2.645, 16.113], [0.587, 6.624, 18.605], [7.428, 8.454, 19.921], [7.222, 4.947, 15.118], [1.963, 0.545, 18.565], [2.213, 7.288, 20.214], [7.348, 8.629, 22.007], [9.153, 9.697, 20.398], [0.339, 5.908, 22.2], [9.09, 10.044, 22.493], [0.34, 8.63, 22.007], [0.413, 3.124, 19.844], [6.188, 7.429, 17.31], [9.093, 8.676, 23.969], [2.088, 8.678, 23.963], [7.338, 2.133, 23.585], [2.087, 3.431, 23.955], [0.035, 1.28, 19.255], [5.445, 5.806, 18.404], [9.088, 3.429, 23.96], [3.838, 0.66, 22.196], [5.699, 7.288, 19.89], [6.194, 2.737, 18.03], [5.837, 9.82, 20.238], [-0.444, 4.386, 15.102], [3.916, 8.43, 19.9], [3.202, 3.555, 16.858], [3.84, 5.912, 22.192], [3.813, 1.95, 18.142], [5.586, 3.43, 23.951], [1.828, 4.68, 20.197], [2.086, 10.046, 22.489], [3.934, 3.08, 19.995], [2.093, 6.236, 24.008], [5.112, 4.62, 16.672], [7.34, 0.656, 22.201], [5.554, 1.957, 20.313], [9.49, 0.75, 16.901], [0.344, 9.49, 18.292], [2.088, 0.99, 24.011], [8.974, 7.119, 19.85], [0.336, 0.658, 22.202], [3.836, 3.386, 21.996], [5.588, 10.047, 22.488], [5.602, 4.545, 20.34], [5.59, 6.236, 24.007], [9.094, 4.212, 20.305], [7.344, 3.381, 21.999], [7.341, 5.909, 22.196], [9.27, 5.574, 18.511], [5.522, 0.77, 18.623], [3.837, 2.136, 23.581], [3.841, 7.382, 23.586], [9.089, 6.234, 24.012], [9.09, 4.796, 22.484], [8.253, 3.112, 16.593], [0.34, 7.381, 23.591], [3.302, 3.196, 14.961], [5.591, 8.678, 23.96], [1.945, 9.794, 20.341], [3.839, 8.634, 22.004], [5.586, 0.989, 24.009], [0.38, 8.321, 19.911], [3.748, 4.606, 18.732], [1.042, 2.24, 14.235], [5.943, 10.294, 16.901], [1.648, 8.711, 14.731], [6.033, 2.399, 15.285], [2.255, 5.929, 18.775], [9.122, 0.256, 18.519], [7.95, 3.511, 11.87], [3.852, 10.059, 18.772], [7.278, 8.867, 15.154], [8.823, 5.612, 15.19], [4.436, 8.602, 15.423], [5.996, 8.728, 16.199], [9.839, 8.708, 15.873], [9.054, 6.468, 16.741], [8.097, 9.351, 18.191], [7.325, 5.009, 18.494], [2.391, -0.332, 16.745], [2.91, 9.575, 15.277], [7.932, 1.35, 19.175], [3.639, 7.026, 18.314], [-0.247, 3.848, 18.057], [6.612, 3.544, 16.264], [3.184, 0.578, 14.401], [6.789, 0.532, 13.852]]}, "run_times": ["melt and quench of 2 cells with the learned potential PET-MAD, 64 runs (169 atoms): 2,301 to 7,429 s each on 4 vCPUs (AMD EPYC, Intel Xeon).", "r²SCAN relaxation, 128 runs (169 atoms): 111 to 795 s each on 16 vCPUs (AMD EPYC, Intel Xeon).", "HSE06 single point, 4 runs (169 atoms): 723 to 1,147 s each on 16 vCPUs (AMD EPYC, Intel Xeon)."]}